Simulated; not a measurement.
{"formula": "La3MoO7", "space_group": "P2_12_12_1", "property": "lattice thermal conductivity", "of": {"temperature_K": 300}, "method": {"name": "the phonons' Boltzmann equation with three-phonon, four-phonon and isotope scattering but none by spins, and wave-like tunnelling between branches, on forces from r²SCAN+U", "program": "The DFT code, phono3py 4.13 and FourPhonon 1.3, with our own scripts for the force constants", "known_error": "In our test of r²SCAN near 300 K on 44 crystals that are bonded in three dimensions, it lay typically 13% above single crystals' measured values and 50% above polycrystals', and one in ten was off by a factor of 2. None of those was a metal or a magnet, or held hydrogen."}, "notes": ["The crystal is taken as perfectly ordered, and any mixing of its elements on one kind of site, as in a solid solution, would usually lower the conductivity, and greatly if their masses differ widely.", "The conductivity is a mean over directions, for the perfect lattice as it is at 0 K, whether or not that survives to this temperature.", "The force constants were fitted to the forces in 70 randomly displaced supercells, with Born charges found by perturbation theory with PBEsol+U, on the crystal as relaxed in that, with a U of 4.38 eV on Mo.", "The forces are those of the antiferromagnetic state that was calculated, at 0 K. Heat that the spins carry is left out, and so is their scattering of phonons. That scattering would lower the lattice's part, above all where the spins are disordered. In our test at 300 K, MnF₂, MnO and MnTe, and NiO and Fe₂O₃ with a U, came out at 0.7 to 1.4 times their measured conductivities, but Cr₂O₃ at 3.4 times.", "The strongest bonds set the cubic forces' share, which says little of a loosely held atom.", "The carriers' medians are weighted by the heat that each mode carries, and that of the free path needn't be the product of the other two. These medians follow whichever modes still carry the heat, so more scattering can raise them.", "Branches are counted from the lowest at each wavevector.", "The phonons' mesh has 125 wavevectors, and a listed mode's share of the heat is that of all its equivalent wavevectors together. The modes nearest Γ also stand for the longer waves that the mesh misses, so their shares, and those of the lowest frequencies, depend on the mesh.", "Tunnelling between branches is in the conductivity, and is left out of the shares of the heat and of the medians.", "An element's sites are numbered in the order in which the structure lists them.", "The heat capacity and the diffusivity too are the vibrations' alone.", "Wavevectors q are in the reciprocal axes of the conventional cell.", "The remaining notes are on the crystal's structure and ground state.", "The gap in r²SCAN+U may be too narrow, but a U on Mo or W can also open a gap in a crystal that is really a metal.", "r²SCAN+U can choose the wrong magnetic order, or give one to a crystal that really has none.", "A U can give moments to a compound with one d electron that really has none, as it does the metal SrVO₃, and VO₂, whose ions really pair."], "structure": {"cell": {"a": 7.653, "b": 7.739, "c": 11.097}, "sites": [["La", "4a", 0.0293, 0.0093, 0.2462], ["La", "4a", 0.1918, 0.2537, 0.5198], ["La", "4a", 0.2014, 0.2446, 0.9655], ["Mo", "4a", 0.0028, 0.499, 0.7499], ["O", "4a", 0.0103, 0.7618, 0.3813], ["O", "4a", 0.0392, 0.7479, 0.118], ["O", "4a", 0.0757, 0.2555, 0.742], ["O", "4a", 0.1277, 0.5532, 0.6112], ["O", "4a", 0.1747, 0.9652, 0.6291], ["O", "4a", 0.1927, 0.5313, 0.8692], ["O", "4a", 0.2113, 0.9625, 0.8709]], "relaxed_in": "r²SCAN+U (U = 2.7 eV on Mo)", "starting_structure": "a calculated one from the Materials Project"}, "values": {"conductivity_W_per_m_K": 1.9, "conductivity_by_axis_W_per_m_K": {"a": 1.6, "b": 2.4, "c": 1.8}, "isotopically_pure_conductivity_W_per_m_K": 1.9, "conductivity_in_100_nm_grains_W_per_m_K": 1.6, "conductivity_by_axis_within_one_100_nm_grain_W_per_m_K": {"a": 1.2, "b": 2.0, "c": 1.5}, "frequency_below_which_heat_is_carried_in_100_nm_grains_cm-1": {"50%": 53, "90%": 219}, "percent_of_heat_by_the_lowest_three_branches_in_100_nm_grains": 60, "lattice_thermal_diffusivity_mm2_per_s": 0.85, "isochoric_heat_capacity_MJ_per_m3_K": 2.28, "heat_carriers": {"median_free_path_nm": 23, "median_speed_km_per_s": 2.7, "median_lifetime_ps": 7.8, "percent_of_heat_capacity_that_carries_half_the_heat": 0.31}, "frequency_below_which_heat_is_carried_cm-1": {"50%": 41, "90%": 194}, "percent_of_heat_by_frequency_cm-1": {"0 to 50": 57, "50 to 100": 22, "100 to 150": 7, "150 to 200": 6, "200 to 250": 4, "250 to 300": 2, "over 300": 4}, "percent_of_heat_by_branch": {"1": 27, "2": 29, "3": 14, "4": 1, "5": 1, "6": 0, "7 to 132": 27}, "modes_that_carry_the_most_heat": [{"branch": 1, "at": "q = (1/5, 0, 0)", "equivalent_wavevectors": 2, "frequency_cm-1": 24, "speed_km_per_s": 2.7, "lifetime_ps": 57, "percent_of_heat": 6.7}, {"branch": 1, "at": "q = (0, 1/5, 0)", "equivalent_wavevectors": 2, "frequency_cm-1": 24, "speed_km_per_s": 2.7, "lifetime_ps": 46, "percent_of_heat": 5.3}, {"branch": 2, "at": "q = (0, 0, 1/5)", "equivalent_wavevectors": 2, "frequency_cm-1": 21, "speed_km_per_s": 3.5, "lifetime_ps": 43, "percent_of_heat": 4.9}, {"branch": 2, "at": "q = (1/5, 0, 1/5)", "equivalent_wavevectors": 4, "frequency_cm-1": 31, "speed_km_per_s": 2.8, "lifetime_ps": 23, "percent_of_heat": 4.8}, {"branch": 3, "at": "q = (0, 1/5, 0)", "equivalent_wavevectors": 2, "frequency_cm-1": 50, "speed_km_per_s": 5.3, "lifetime_ps": 10.0, "percent_of_heat": 4.5}, {"branch": 2, "at": "q = (0, 1/5, 0)", "equivalent_wavevectors": 2, "frequency_cm-1": 30, "speed_km_per_s": 3.4, "lifetime_ps": 20, "percent_of_heat": 3.9}, {"branch": 1, "at": "q = (0, 0, 1/5)", "equivalent_wavevectors": 2, "frequency_cm-1": 19, "speed_km_per_s": 3.1, "lifetime_ps": 41, "percent_of_heat": 3.8}, {"branch": 2, "at": "q = (1/5, 0, 0)", "equivalent_wavevectors": 2, "frequency_cm-1": 27, "speed_km_per_s": 3.0, "lifetime_ps": 21, "percent_of_heat": 3.1}], "heat_capacity_weighted_anharmonic_linewidth_percent_of_frequency": 3.9, "cubic_forces_at_classical_thermal_displacements_percent_of_harmonic": 16, "four_phonon_percent_of_heat_carrying_phonons_scattering": 9, "tunnelling_percent_of_conductivity": 33}, "ground_state": {"method": "r²SCAN+U", "program": "dft", "energy_above_hull_meV_per_atom": 0, "magnetic_order": "antiferromagnetic"}, "notes_on_the_results": {"notes": ["The conductivity would be 7% higher without four-phonon scattering, and unchanged in the relaxation-time approximation.", "Our own correction for the longest sound waves, which phono3py's mesh samples poorly, gives 14% of the conductivity.", "The grains' walls are taken to scatter every phonon. The conductivity in grains includes 0.63 W/(m K) of tunnelling, which was calculated again with the walls' scattering added to the modes' widths. The values by axis within one grain include tunnelling.", "Tunnelling isn't calculated again for the mean values without four-phonon scattering and with one isotope of each element, but is held at 0.63 W/(m K).", "By the fitted force constants, the lowest optical mode at Γ is 68 cm⁻¹, with 66% of its kinetic energy on La (38% on La1 and 17% on La3) and 33% on O (16% on O6); and the lowest mode of the waves that double the cell, at q = (0, 0, 1/2), is 45 cm⁻¹, moving the atoms mostly along a, with 71% of its kinetic energy on La (27% on La1 and 24% on La3), 16% on O and 13% on Mo. A mode can be low because its atoms are heavy, so these shares needn't show which atom is held most loosely.", "A separate calculation of its harmonic spectrum, by frozen waves, found no imaginary mode at its own wavevectors."]}, "run_times": {"this_property": ["Drawing of randomly displaced supercells: 8 s on 4 vCPUs (AMD EPYC).", "r²SCAN+U single point, 70 runs (spin-polarised): from 2.0 min (132 atoms, 4 k-points) to 12 min (220 atoms, 4 k-points) on 16 vCPUs (AMD EPYC), summing to 5.8 h.", "r²SCAN+U single point, 4 runs (220 atoms, spin-polarised): from 7.3 min (2×2×2 k-mesh) to 8.7 min (6 k-points) on 32 vCPUs (AMD EPYC), summing to 32 min.", "PBEsol+U single point, 3 runs (44 atoms, spin-polarised): from 25 s (18 k-points) to 80 s (72 k-points) on 16 vCPUs (AMD EPYC), summing to 2.3 min.", "PBEsol+U search for the lowest filling of the orbitals (44 atoms, 4 k-points, spin-polarised, light settings): 6.6 min on 4 vCPUs (AMD EPYC).", "PBEsol+U relaxation (44 atoms, 18 k-points, spin-polarised, 9 steps): 93 s on 16 vCPUs (AMD EPYC).", "PBEsol+U single point with band energies, 2 runs (44 atoms, 72 k-points, spin-polarised): 3.0 min (bands at 67 k-points) and 4.1 min (bands at 38 k-points) on 16 vCPUs.", "PBEsol+U DFPT permittivity and Born charges with their ground state (44 atoms, 24 k-points, 96-point k-mesh for the field's response in a reduced basis, spin-polarised): 12 min on 32 vCPUs (AMD EPYC).", "phono3py and FourPhonon, phonon Boltzmann transport with three-phonon scattering and randomly sampled four-phonon processes, after a fit of force constants to given forces (44 atoms, 125 three-phonon q-points): 21 min on 16 vCPUs (AMD EPYC).", "Together these used 125 vCPU-hours."]}}